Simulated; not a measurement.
{"formula": "Y3Ir2Si4", "space_group": "C2/m", "property": "Mössbauer parameters", "of": {"nucleus": "193Ir"}, "method": {"name": "r²SCAN", "program": "dft", "known_error": "These runs use's own PAW data, which differ from the ground state's."}, "notes": ["Spin–orbit coupling is left out, which can move the gradients at and beside Ir. In our tests it moved some heavy elements' by next to nothing, and Bi's in Bi₂Se₃ by over half."], "structure": {"cell": {"a": 10.735, "b": 4.141, "c": 7.978, "beta": 108.34}, "sites": [["Y", "2a", 0, 0, 0], ["Y", "4i", 0.3843, 0, 0.3016], ["Ir", "4i", 0.3103, 0, 0.6387], ["Si", "4i", 0.0977, 0, 0.4055], ["Si", "4i", 0.2798, 0, 0.9244]], "relaxed_in": "r²SCAN", "starting_structure": "a calculated one from the Alexandria database"}, "values": {"sites": {"Ir": {"isomer_shift_mm_per_s": 0.24, "quadrupole_splitting_mm_per_s": 2.7, "Vzz_1e21_V_per_m2": 16.4, "asymmetry": 0.65, "Vzz_axis": "at 84° to its shortest bond (to Si)"}}}, "ground_state": {"method": "r²SCAN", "program": "dft", "energy_above_hull_meV_per_atom": 39, "magnetic_order": "none"}, "notes_on_the_results": {"notes": ["The parameters are for atoms at rest. Velocities are for the γ ray of 73 keV. The splitting has the sign of eQVzz, for the ground level's tabulated quadrupole moment Q of +751 mb (Stone, IAEA, INDC(NDS)-0833, 2021).", "By Löwdin's projections in the DFT code, Ir's d orbitals hold 8.09 electrons, and dxy + dx²−y² − (dxz + dyz)/2 − dz² is +0.08, with z along the axis of Vzz. These counts move charge from anions to cations, so they compare only between sites with like neighbours, and to about 0.03 electron. A positive imbalance makes Vzz more positive, but uneven p orbitals, which aren't counted, often outweigh it.", "The isomer shift is against Ir metal, from the density at the nucleus by a straight line that is fitted to the measured shifts of 7 sites. So few sites make the known error itself unsure, and five of them are complex ions, which we calculated in salts of our own choice."]}, "run_times": {"this_property": ["r²SCAN single point with electric field gradients (9 atoms, 2,800 k-points): 53 s on 16 vCPUs (Intel Xeon).", "r²SCAN single point with electric field gradients on a coarser k-mesh as a check (9 atoms, 1,280 k-points): 68 s on 4 vCPUs (Intel Xeon).", "r²SCAN single point (9 atoms, 576 k-points): 11 s on 16 vCPUs (AMD EPYC).", "Together these used 22 vCPU-minutes."]}}